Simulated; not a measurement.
{"formula": "Sr2Au3Al4Sn", "space_group": "P-4m2", "property": "Bader charges", "method": {"name": "r²SCAN, with Bader's analysis of the density", "program": "our DFT code", "known_error": "In our tests on over 100 crystals, our DFT code's and VASP's mean charges of an element differed by 0.01 e in the median, and by about 0.3 e at most, in perchlorates, where our DFT code's match a calculation with all the electrons."}, "notes": ["Sites are numbered by element in the order of the structure's list, and are given only where an element's atoms differ by 0.05 e or more.", "A Bader charge is not an oxidation state: in a salt it's usually smaller, and in an alloy it also counts how the atoms share the space.", "Our own script averages the atoms' charges, and gives any maximum of the density on a bond between two like atoms of a non-metal or metalloid to those atoms.", "Electrons between the atoms, as in an electride, count as an atom's unless the density has a maximum there.", "The values leave out spin–orbit coupling."], "structure": {"cell": {"a": 4.478, "c": 10.937}, "sites": [["Sr", "2g", 0, 0.5, 0.2563], ["Au", "1a", 0, 0, 0], ["Au", "2g", 0, 0.5, 0.6229], ["Al", "1c", 0.5, 0.5, 0.5], ["Al", "1d", 0, 0, 0.5], ["Al", "2g", 0, 0.5, 0.8537], ["Sn", "1b", 0.5, 0.5, 0]], "relaxed_in": "r²SCAN", "starting_structure": "a calculated one from the Alexandria database"}, "values": {"mean_charges_e": {"Sr": 1.39, "Au": -2.46, "Al": 1.39, "Sn": -0.98}, "charges_of_unlike_sites_e": {"Au1": -1.65, "Au2": -2.86, "Al1": 1.56, "Al2": 1.55, "Al3": 1.23}, "mean_basin_volumes_Å3": {"Sr": 18.9, "Au": 35.4, "Al": 11.2, "Sn": 30.3}}, "ground_state": {"method": "r²SCAN", "program": "our DFT code", "energy_above_hull_meV_per_atom": 42, "magnetic_order": "none"}, "run_times": {"this_property": ["Our DFT code, r²SCAN single point with Bader charges (10 atoms, 384 k-points): 32 s on 4 vCPUs (AMD EPYC)."]}}